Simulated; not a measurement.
{"formula": "Mn3Ta2O8", "space_group": "I4_1/a", "property": "orbital make-up of the electronic states", "method": {"name": "r²SCAN+U (U = 1.7 eV on Mn), with Löwdin's projections of the states", "program": "our DFT code", "known_error": "In our tests on eleven compounds of Cr to Ni, VASP's U, which acts on other orbitals than our DFT code's, gave the d states 1 to 9 points more of the valence edge, in one made the lowest empty state another band's, and moved the d states' centre up by up to 0.4 eV and the anion's p down by up to 0.6 in the five where those were compared, while another choice of orbitals often changes a share by 10 to 60% of itself."}, "notes": ["Our DFT code projects the states on free atoms' orbitals, made orthogonal by Löwdin's method, and our own script averages over energy, so counts and shares are approximate.", "A shell's centre is the mean energy of the middle 80% of its filled states, over all its element's atoms, and its marks are the means around their 10% and 90% points. Its count includes its share of the bonds, so a formally empty shell has one too.", "What a shell has below the lowest energy that is counted, as in the 2s bands of N, O and F, is left out, so its count can be short.", "Energies are from the valence-band top, and states are counted down to −12 eV. A shell may have gaps between its marks, so its centre is a mean and needn't be a level. Weight in a distant band can pull a mark far out, and the centre too.", "The U lowers the filled states of the shell that it acts on and raises the empty ones, so these figures depend on its size.", "The shares of the highest filled and the lowest empty state are means over any states that are degenerate with them. Those within 0.3 eV can differ, since a flatter band nearby can outweigh that state.", "The rest of the states lies in shells that aren't named, such as most elements' outer s, or in no orbital, as between the atoms. Most metals' empty p shells aren't projected on, so their neighbours' counts and shares take in part of that weight.", "These states are calculated without spin–orbit coupling, which would split Ta 5d.", "The remaining notes are on the crystal's structure and ground state.", "A real form can lie above another if it is made at high pressure or temperature. DFT can also misrank two forms, as r²SCAN puts rutile above anatase, and hcp Co above bcc.", "In our tests on oxides of divalent Mn or Ni, the gap in r²SCAN with a U was mostly too narrow, by up to 1.8 eV.", "r²SCAN+U can choose the wrong magnetic order, or give one to a crystal that really has none."], "caution": "The crystal's structure or ground state is in some doubt; see the notes after the results.", "structure": {"origin_choice": 2, "cell": {"a": 11.274, "c": 9.83}, "sites": [["Mn", "4a", 0, 0.25, 0.125], ["Mn", "4b", 0, 0.25, 0.625], ["Mn", "16f", 0.1156, 0.0443, 0.4065], ["Ta", "16f", 0.0762, 0.0549, 0.8705], ["O", "16f", 0.0374, 0.3968, 0.0194], ["O", "16f", 0.0504, 0.3785, 0.466], ["O", "16f", 0.062, 0.4472, 0.7534], ["O", "16f", 0.1777, 0.4609, 0.2454]], "relaxed_in": "r²SCAN+U (U = 1.7 eV on Mn)", "starting_structure": "a measured one from the Crystallography Open Database"}, "values": {"filled_shells": {"Mn 3d": {"electrons_per_atom": 5.2, "centre_eV": -2.5, "lower_mark_eV": -4.9, "upper_mark_eV": -0.6}, "Ta 5d": {"electrons_per_atom": 2.3, "centre_eV": -5.04, "lower_mark_eV": -6.3, "upper_mark_eV": -2.3}, "O 2p": {"electrons_per_atom": 5.0, "centre_eV": -3.7, "lower_mark_eV": -5.9, "upper_mark_eV": -1.4}}, "shares_within_0.3_eV_of_the_valence_band_top_percent": {"Mn 3d": 50, "O 2p": 41, "Ta 5d": 4, "the rest": 5}, "shares_within_0.3_eV_of_the_conduction_band_bottom_percent": {"Ta 5d": 75, "O 2p": 12, "Mn 3d": 6, "the rest": 8}, "shares_of_the_highest_filled_state_percent": {"Mn 3d": 49, "O 2p": 44, "Ta 5d": 3, "the rest": 4}, "shares_of_the_lowest_empty_state_percent": {"Ta 5d": 73, "O 2p": 8, "Mn 3d": 8, "the rest": 11}}, "ground_state": {"method": "r²SCAN+U", "program": "our DFT code", "energy_above_hull_meV_per_atom": 24, "magnetic_order": "antiferromagnetic"}, "notes_on_the_results": {"notes": ["The remaining notes are on the crystal's structure and ground state.", "Another structure of this formula, one built by analogy with a form of Zn₂MnTa₂O₈, in space group C2/c, lies 19 meV per atom below the crystal."]}, "run_times": {"this_property": ["Our DFT code, r²SCAN+U single point with density of states (52 atoms, 4×4×4 k-mesh, 8×8×8 k-mesh for the density of states, spin-polarised): 11 min on 16 vCPUs (AMD EPYC)."]}}